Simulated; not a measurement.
{"formula": "HoFe2Si2", "space_group": "I4/mmm", "property": "relaxed structure and formation energy", "method": {"name": "r²SCAN", "program": "our DFT code", "known_error": "On magnetic metals in our tests, it missed measured formation enthalpies by 0.08 eV per atom and volumes by 2% on average. Its competing phases and elements may have used one too. Put on one zero, their energies agreed within 0.13 meV per atom in nine of ten, but about one magnetic run in fifty ended in another state."}, "notes": ["A learned potential took the relaxation's first steps, and DFT finished it. No distortion of lower symmetry was looked for, except any that an order of spins or orbitals brings, so the crystal may be unstable against one.", "The hull is built from a list of measured and predicted phases of these elements, in the same method. Most of those were relaxed by a learned potential and then loosely by DFT, which in a few left the potential's cell as it was.", "The states at the Fermi level are averaged over about 0.1 eV.", "Our list of phases has no other structure of this formula, so none was compared.", "Ho is calculated as trivalent, with its 4f electrons held in the core, so their moment and levels are left out. Its PAW file is pslibrary's, regenerated with an added f projector that was set by agreement with VASP.", "r²SCAN can give a metal moments that are too large, or that the real one lacks, and can choose the wrong order."], "values": {"formation_energy_eV_per_atom": -0.585, "energy_above_hull_meV_per_atom": 0, "band_gap_eV": 0.0, "states_at_fermi_level_per_eV_per_atom": 0.28, "unenhanced_sommerfeld_coefficient_mJ_per_K2_per_mol_of_atoms": 0.65, "density_g_per_cm3": 7.18, "volume_Å3_per_atom": 15.39, "magnetic_order_without_4f_moments": "ferromagnetic", "kind_of_order_is_decided_in_this_method": true, "net_moment_without_4f_moments_μB_per_formula_unit": 5.0, "dimensions_of_bonding": 3, "is_polar": false, "nearest_neighbours_Å": {"Si–Si": 2.37, "Fe–Si": 2.39, "Ho–Si": 2.96}, "neighbours": {"Ho": "8 Si at 2.96 Å and 8 Fe at 3.24 Å", "Fe": "4 Si at 2.39 Å, 4 Fe at 2.72 Å and 4 Ho at 3.24 Å", "Si": "1 Si at 2.37 Å, 4 Fe at 2.39 Å and 4 Ho at 2.96 Å"}, "shortest_distances_of_other_pairs_Å": {"Ho–Ho": 3.84}, "lowest_mixture_of_other_formulas": [{"formula": "HoFe3Si2", "space_group": "P6_3/mmc", "share_of_atoms": 0.6, "formation_energy_eV_per_atom": -0.49, "structure_is_from": "Alexandria"}, {"formula": "HoFeSi2", "space_group": "P2_1/m", "share_of_atoms": 0.4, "formation_energy_eV_per_atom": -0.631, "structure_is_by_analogy": true}], "energy_above_that_mixture_meV_per_atom": -39}, "structure": {"cell": {"a": 3.842, "c": 10.43}, "sites": [["Ho", "2a", 0, 0, 0], ["Fe", "4d", 0, 0.5, 0.25], ["Si", "4e", 0, 0, 0.3863]], "relaxed_in": "r²SCAN", "before_relaxation": {"source": "a calculated one from the Materials Project", "space_group": "I4/mmm", "cell": {"a": 3.87, "c": 9.806}, "sites": [["Ho", "2a", 0, 0, 0], ["Fe", "4d", 0, 0.5, 0.25], ["Si", "4e", 0, 0, 0.3722]]}}, "notes_on_the_results": {"notes": ["The formation energy is relative to hcp Ho (with weak ferromagnetic 5d moments in r²SCAN; another order or stacking of that metal may lie slightly lower), ferromagnetic bcc Fe and diamond Si.", "Formation energies here have false steps from one lanthanide to the next. The energy above the hull mostly cancels these steps. r²SCAN puts the magnetic metals Cr, Fe and Co too low in energy beside many of their compounds, so one that has been made can seem unstable, most of all where that element is among its competing phases. In our tests, the formation energies of CoSb, Co₂P, Zr₂Co, HfCo₂, FeGe, FeSi and Cr₃Si lay about 0.1 to 0.2 eV per atom above measured ones, but those of Pt's alloys with Cr or Fe (CrPt₃, FePt, FePt₃ and Fe₃Pt) lay about as far below. These calculations overstate the lanthanides' contraction. In our r²SCAN tests against measured cells, insulators' volumes were typically 2% too large with Pr or Nd and 1 to 2% too small with Dy to Tm, against 0.5% too large with Y, La or Lu."]}, "run_times": {"relaxation_and_ground_state": ["The learned potential PET-OMat, first guess at the structure, which DFT may not use (5 atoms): 10 s on 4 vCPUs (AMD EPYC).", "Our DFT code, r²SCAN single point, 18 runs: from 7 s (5 atoms, 128 k-points, spin-polarised) to 19 s (10 atoms, 288 k-points, spin-polarised, light settings) on 4 vCPUs (AMD EPYC), summing to 3.8 min.", "Our DFT code, r²SCAN single point, 5 runs (spin-polarised): from 8 s (10 atoms, 288 k-points, light settings) to 14 s (20 atoms, 144 k-points, light settings) on 16 vCPUs (AMD EPYC), summing to 53 s.", "Our DFT code, r²SCAN relaxation, 2 runs (5 atoms, 512 k-points, spin-polarised): 17 s (6 steps) and 18 s (7 steps) on 4 vCPUs (AMD EPYC).", "Our DFT code, r²SCAN relaxation, 3 runs (10 atoms, 256 k-points, spin-polarised): from 14 s (7 steps) to 22 s (8 steps) on 16 vCPUs (AMD EPYC), summing to 53 s.", "Our DFT code, r²SCAN single point, 3 runs (spin-polarised, light settings): from 21 s (5 atoms, 576 k-points) to 31 s (10 atoms, 288 k-points) on 4 vCPUs (AMD EPYC), summing to 75 s.", "Our DFT code, r²SCAN relaxation (5 atoms, 512 k-points, spin-polarised, 6 steps): 2.0 min on 4 vCPUs (AMD EPYC).", "Our DFT code, r²SCAN single point with band energies (5 atoms, 1,125 k-points, bands at 284 k-points, spin-polarised): 8 s on 16 vCPUs (AMD EPYC).", "Together these used 61 vCPU-minutes."]}}